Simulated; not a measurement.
{"formula": "Mo2RhPt5", "space_group": "Amm2", "property": "plasma frequency and Fermi velocity", "method": {"name": "r²SCAN", "program": "The DFT code and BoltzTraP2 26.3.1", "known_error": "In our tests on 28 metals, its plasma frequencies missed the measured ones by 13% in the median and were mostly too high, most of all in the magnets Fe and FeSn, at 1.7 and 2.6 times the measured."}, "notes": ["BoltzTraP2 interpolated the bands from 744 irreducible k-points. The sums over the Fermi surface are at 300 K, without spin–orbit coupling. The plasma frequency is Drude's, unscreened. All electrons are taken to have one mean free path λ, which isn't calculated. Correlations that make electrons heavier are left out."], "values": {"plasma_frequency_eV": 4.1, "rms_fermi_velocity_1e5_m_per_s": 3.99, "resistivity_times_mean_free_path_1e-16_ohm_m2": 13.4, "lowest_plasma_frequency_eV": 2.52, "highest_plasma_frequency_eV": 4.7, "resistivity_times_mean_free_path_along_best_axis_1e-16_ohm_m2": 10.5, "resistivity_times_mean_free_path_along_worst_axis_1e-16_ohm_m2": 28.2}, "structure": {"cell": {"a": 4.578, "b": 5.49, "c": 9.581}, "sites": [["Mo", "2a", 0, 0, 0], ["Mo", "2b", 0.5, 0, 0.3366], ["Rh", "2a", 0, 0, 0.4949], ["Pt", "2b", 0.5, 0, 0.8393], ["Pt", "4d", 0, 0.2435, 0.2527], ["Pt", "4e", 0.5, 0.245, 0.0828]], "relaxed_in": "r²SCAN", "starting_structure": "a calculated one from the Open Quantum Materials Database"}, "ground_state": {"method": "r²SCAN", "program": "dft", "energy_above_hull_meV_per_atom": 69, "magnetic_order": "none"}, "notes_on_the_results": {"notes": ["The plasma frequency is 4.70 eV along b, 4.70 along c and 2.52 along a, with a root mean square of 4.10. On their own k-mesh, these sums have 0.61 states per eV and atom at the Fermi level.", "The resistivity times λ is 10.5 × 10⁻¹⁶ Ω m² along c, 10.8 along b and 28.2 along a, with a harmonic mean of 13.4."]}, "run_times": {"this_property": ["r²SCAN single point with band energies (8 atoms, 360 k-points, bands at 115 k-points): 34 s on 4 vCPUs (AMD EPYC).", "r²SCAN single point with band energies, 4 runs (8 atoms, 360 k-points): from 12 s (bands at 283 k-points) to 25 s (bands at 744 k-points) on 16 vCPUs (AMD EPYC), summing to 72 s.", "BoltzTraP2, band interpolation and Boltzmann transport, 3 runs (8 atoms, 10 bands): from 6 s (115 irreducible k-points) to 9 s (744 irreducible k-points) on 4 vCPUs (Intel Xeon), summing to 22 s.", "Together these used 23 vCPU-minutes."]}}